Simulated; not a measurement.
{"formula": "CaHBr", "space_group": "P4/nmm", "property": "Seebeck coefficient against doping and temperature", "of": {"carriers": "electrons"}, "method": {"name": "Boltzmann equation at a constant relaxation time, on r²SCAN's bands with spin–orbit coupling and without rVV10", "program": "The DFT code and BoltzTraP2 26.3.1", "known_error": "In our only tests with gaps over 1 eV in r²SCAN, on three oxides and TiCoSb, whose gaps reach 2.2 eV, it fell short of all 14 measured coefficients, typically by a third."}, "notes": ["BoltzTraP2 interpolated the bands from 153 k-points that symmetry leaves distinct, and misses further points near the edges by about 2 meV.", "Each mass is that of one parabolic band with as many electrons and the same conductivity or Seebeck coefficient.", "The values without an axis are for grains of all orientations side by side.", "While one sign of carrier conducts, the coefficient depends on how the relaxation time changes with energy, and not on its length. The second set of values has scattering in proportion to the density of states, which in doped crystals missed measurements by more, nearly always falling short, and sometimes had the wrong sign.", "Doping only moves the Fermi level in the static crystal's bands, which is crude at 10²¹ per cm³. Phonon drag and polarons are left out, and whether the crystal can be so doped or so heated isn't calculated.", "The remaining notes are on the crystal's structure and ground state.", "The gap in r²SCAN+rVV10 is typically 20 to 30% too narrow, by our tests."], "structure": {"origin_choice": 2, "cell": {"a": 3.834, "c": 7.868}, "sites": [["Ca", "2c", 0.25, 0.25, 0.1638], ["H", "2a", 0.75, 0.25, 0], ["Br", "2c", 0.25, 0.25, 0.6699]], "relaxed_in": "r²SCAN+rVV10", "starting_structure": "a measured one from the Crystallography Open Database"}, "values": {"net_doping_per_cm3": [1e+18, 1e+19, 1e+20, 1e+21], "seebeck_coefficient_microvolt_per_K": {"300 K": [-484, -290, -125, -46], "600 K": [-597, -400, -217, -94], "900 K": [-673, -476, -286, -137]}, "seebeck_coefficient_with_scattering_by_density_of_states_microvolt_per_K": {"300 K": [-422, -230, -72, -17], "600 K": [-519, -323, -142, -28], "900 K": [-581, -384, -195, -48]}, "seebeck_coefficient_by_axis_microvolt_per_K": {"a": {"300 K": [-486, -292, -127, -39], "600 K": [-593, -396, -211, -78], "900 K": [-659, -461, -270, -114]}, "c": {"300 K": [-464, -270, -108, -79], "600 K": [-635, -441, -278, -160], "900 K": [-773, -576, -389, -221]}}, "conductivity_over_relaxation_time_1e18_per_ohm_m_s": {"300 K": [0.037, 0.37, 3.5, 31], "600 K": [0.034, 0.34, 3.3, 30], "900 K": [0.032, 0.32, 3.1, 27]}, "conductivity_over_relaxation_time_by_axis_1e18_per_ohm_m_s": {"a": {"300 K": [0.051, 0.5, 4.9, 39], "600 K": [0.047, 0.47, 4.6, 36], "900 K": [0.042, 0.42, 4.0, 32]}, "c": {"300 K": [0.01, 0.097, 0.78, 15], "600 K": [0.0091, 0.091, 0.9, 16], "900 K": [0.012, 0.12, 1.2, 18]}}, "fermi_level_above_the_conduction_band_bottom_eV": {"300 K": [-0.08, -0.02, 0.08, 0.29], "600 K": [-0.22, -0.1, 0.04, 0.27], "900 K": [-0.39, -0.21, -0.02, 0.24]}, "conductivity_mass_in_electron_masses": {"300 K": [0.76, 0.77, 0.8, 0.9], "600 K": [0.82, 0.82, 0.84, 0.95], "900 K": [0.89, 0.89, 0.91, 1.0]}, "seebeck_mass_in_electron_masses": {"300 K": [0.93, 0.94, 1.0, 1.5], "600 K": [1.1, 1.1, 1.2, 1.7], "900 K": [1.3, 1.3, 1.4, 1.8]}, "highest_power_factor_over_relaxation_time_1e10_W_per_m_K2_s": {"300 K": 6.8, "600 K": 26, "900 K": 52}, "doping_at_that_power_factor_per_cm3": {"300 K": 6e+20, "600 K": 1e+21, "900 K": 1e+21}, "seebeck_coefficient_at_that_power_factor_microvolt_per_K": {"300 K": -60, "600 K": -94, "900 K": -137}, "with_a_coefficient_of_at_least_100_microvolt_per_K": {"highest_power_factor_over_relaxation_time_1e10_W_per_m_K2_s": {"300 K": 5.7, "600 K": 25}, "doping_at_that_power_factor_per_cm3": {"300 K": 2e+20, "600 K": 8e+20}, "seebeck_coefficient_at_that_power_factor_microvolt_per_K": {"300 K": -101, "600 K": -101}}, "gap_of_these_bands_eV": 4.41}, "ground_state": {"method": "r²SCAN+rVV10", "program": "dft", "energy_above_hull_meV_per_atom": 0, "magnetic_order": "none"}, "notes_on_the_results": {"notes": ["The bands have a gap of 4.41 eV, against a gap of 4.45 eV without spin–orbit coupling.", "Within 0.3 eV of their bottom, the conduction bands have minima at Z (one valley) and at M (one valley, shared by 2 bands, 0.16 eV higher). Valleys with a barrier of under 15 meV between them count as one.", "The highest power factor is sought among the dopings of 10¹⁷ to 10²¹ per cm³ that give the coefficient the carriers' own sign, and leave the Fermi level within 0.5 eV of the gap. At 600 and 900 K it is still rising at one of those limits. At 300 and 600 K its coefficient is under 100 μV/K in size, so the carriers' own conduction of heat would leave a poor thermoelectric."]}, "run_times": {"this_property": ["r²SCAN single point, 2 runs (6 atoms): 4 s (72 k-points) and 5 s (384 k-points) on 4 vCPUs (AMD EPYC).", "r²SCAN single point with band energies, 2 runs (6 atoms, 72 k-points): 6 s (bands at 17 k-points) and 7 s (bands at 71 k-points) on 4 vCPUs (AMD EPYC).", "r²SCAN+SOC single point with band energies, 2 runs (6 atoms, 72 k-points): 6 s (bands at 50 k-points) and 10 s (bands at 112 k-points) on 16 vCPUs (AMD EPYC).", "r²SCAN+SOC single point with band energies (6 atoms, 72 k-points, bands at 23 k-points): 13 s on 4 vCPUs (Intel Xeon).", "BoltzTraP2, band interpolation and Boltzmann transport (6 atoms, 7 bands, 153 irreducible k-points): 6 s on 4 vCPUs (AMD EPYC).", "BoltzTraP2, band interpolation and search for valleys (6 atoms, 7 bands, 153 irreducible k-points): 3 s on 4 vCPUs (AMD EPYC).", "Together these used 7.2 vCPU-minutes."]}}